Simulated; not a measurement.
{"formula": "Ca5InSn4", "space_group": "P4/mmm", "property": "optical response and colour of a metal", "method": {"name": "r²SCAN", "program": "dft", "known_error": "In our tests on 21 metals, its reflectance near 633 nm missed the measured one by 4 percentage points in the median, but by 19 to 28 in copper, TiN and AuAl₂, and in an earlier test by 38 in VN."}, "notes": ["The spectrum is that of independent particles, without local fields or spin–orbit coupling. The free electrons' damping isn't calculated, but taken as 0.1 eV. The transitions between bands are smeared by 0.1 eV, and their lifetimes, which would smooth peaks and dips, are left out.", "A reflectance is a flat surface's at normal incidence, and the colour is that of its mirror reflection in daylight. They and ε are means over polarisations. The film is free-standing and has that mean ε, and the sunlight is AM1.5G. The sphere is far smaller than the wavelength, and a value for a range is a mean over photon energy. The dip is the lowest clear local minimum from 390 to 750 nm, and its place is only rough.", "The lowest plasmon is taken as the first energy at which ε₁ rises through zero with an ε₂ under 2, or under 5 if that zero is sharp. The strongest peak of energy loss can lie far higher. Over 8 eV ε₁ often grazes zero, so the plasmon can be many eV wide, and another zero could have counted. Its energy hasn't been tested against measurement."], "structure": {"cell": {"a": 3.473, "c": 22.93}, "sites": [["Ca", "1a", 0, 0, 0], ["Ca", "2g", 0, 0, 0.1996], ["Ca", "2g", 0, 0, 0.3973], ["In", "1d", 0.5, 0.5, 0.5], ["Sn", "2h", 0.5, 0.5, 0.0995], ["Sn", "2h", 0.5, 0.5, 0.2985]], "relaxed_in": "r²SCAN", "starting_structure": "a calculated one from the Alexandria database"}, "values": {"unscreened_plasma_energy_of_free_electrons_eV": 5.31, "least_unscreened_plasma_energy_over_polarisations_eV": 1.92, "polarisation_of_plasmon_and_onset": "across c", "lowest_plasmon_eV": 12.1, "interband_onset_eV": null, "reflectance_percent": {"450 nm": 40, "550 nm": 58, "633 nm": 66, "650 nm": 68}, "permittivity_at_633_nm": {"ε1": -7.6, "ε2": 7.9}, "dip_in_reflectance": {"wavelength_nm": 480, "reflectance_percent": 40}, "interband_ε2": {"0.5 eV": 48, "0.75 eV": 29, "1 eV": 28, "1.25 eV": 23, "1.5 eV": 15, "2 eV": 7.3, "3 eV": 9.1, "5 eV": 6.7}, "plasmonic_quality_−ε1/ε2_at_633_nm": 0.97, "colour_CIELAB": {"L*": 80, "a*": 2, "b*": 17, "C*": 17}, "sunlight_absorbed_by_an_opaque_piece_percent": 36, "daylight_through_a_10_nm_film_percent": 48, "width_of_hyperbolic_range_eV": 0.0, "absorption_of_a_small_sphere_in_water_um2_per_um3": {"400 to 700 nm": 26, "700 to 1350 nm": 4.0}, "mean_interband_ε2_from_800_to_2500_nm": 27}, "ground_state": {"method": "r²SCAN", "program": "dft", "energy_above_hull_meV_per_atom": 74, "magnetic_order": "none"}, "notes_on_the_results": {"notes": ["The free electrons' plasma energy is 5.31 eV (6.4 across c and 1.9 along c). The plasmon is given for light polarised across c, where the crystal conducts best. With the transitions between bands, the lowest plasmon lies at 12.10 eV, where that polarisation's ε₁ rises through zero and ε₂, with the free electrons' part, is 0.30.", "Up to 8 eV, the mean ε₂ of the transitions between bands has a local peak of 9.5 at 3.3 eV. For light polarised across c, the ε₂ of the transitions between bands is already over 1 at 0.3 eV, the lowest energy that is looked at, so no onset is given. A clear window, in which it stays under 1 just above the plasmon, is looked for only where the plasmon lies under 5 eV.", "At 633 nm, by axis, ε is −12 + 6.4i across c and 1.0 + 11i along c. Depending on the polarisation, it reflects 78% across c and 42% along c, a contrast of 36 points.", "Between 0.5 and 5 eV, a small sphere of it in water absorbs with its most prominent peak at 2.44 eV, where its cross-section for each volume is 41 μm² per μm³ and ε is −3.8 + 5.0i for the polarisation that absorbs most. By 5 eV that cross-section has risen further, to 85. The sphere's plasmon needs ε₁ near −3.5 and a small ε₂.", "From 1.87 eV to 4.56 eV, ε₁ is negative for one polarisation and positive for another, and that is the widest of several such stretches. But to count as hyperbolic it has to be larger in size than ε₂ in both, and no such range is 0.05 eV wide. Within that stretch it comes nearest at 2.50 eV, where ε is −2.7 + 5.4i across c and 4.4 + 9.2i along c."]}, "run_times": {"this_property": ["r²SCAN single point with independent-particle optics (10 atoms, 242 k-points, 164 bands, k·p interpolation between the k-points): 3.2 min on 4 vCPUs (AMD EPYC)."]}}